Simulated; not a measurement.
{"material": "amorphous SiO₂/largely crystalline HfO₂ with an oxide layer of 75% Gd and 25% Ra", "family": "dipole layers between amorphous silica and largely crystalline hafnia", "design": {"dopant": "Gd", "codopant": "Ra", "share": 25}, "added_cations_1e14_per_cm2": {"Gd": 5.44, "Ra": 1.81}, "method": "Learned potentials made this structure. NEP89 quenched the two films, and PET-MAD relaxed them, and then, with every mass set to 25 u, melted the middle of the stack at 5000 K, held it at 3200 K for 4.5 ps, cooled it to 1400 K in 9 ps and then to 100 K, and relaxed it. r²SCAN in VASP at 420 eV (PAW, Γ point, dipole correction) then relaxed it for up to 12 steps, towards 0.12 eV/Å. Atoms tagged 0 stayed where the potentials put them, and those tagged 2 moved as one body. A threshold shift is the vacuum step of a blank, which is the same stack with a layer of HfO₂, less this stack's. The learned potential is poor for open 4f shells, so it melted Y in place of Gd, and only the DFT relaxation tells the two apart. There Gd is trivalent, with its 4f electrons held in the core, so their levels are left out of the gap. Our DFT code has no PAW file of Eu, Gd or Yb with 4f in the core, so VASP calculated these cells. The undoped ones are our DFT code's.", "check_against_measurements": "This method missed its check: for six elements, differences between mean shifts were 0.32 V off, where 0.25 was allowed and predicting no change gives 0.44. That supports a large change's direction, and not its size. The other quantities are unchecked. Measured with Gd alone, in other stacks: about −0.35 V from a cap of unknown dose, though +0.11 V without the gate's silicon overlayer (Caraveo-Frescas et al., Applied Physics Letters, 2012). No measured shift was compared for Ra.", "limits": "There is no silicon channel, gate metal or fixed charge, and the layer was put at the interface by hand. The potentials have no explicit long-range electrostatics. PET-MAD's energies favour large dipoles more than r²SCAN's do, so it probably exaggerates differences between layers. The slab's free faces can set its gap. The melt's height is fixed by an assumed volume for each oxide, which the added thickness mostly repeats.", "note": "This is one small glass. Its step scatters from glass to glass by 0.6 to 1.2 V, depending on the layer, so only the mean of many is a prediction. A state's shares are of its weight inside VASP's PAW spheres, and another division would give other shares.", "zero_of_the_shifts": "The blank only adds HfO₂ to HfO₂, which should shift nothing, yet its vacuum step lies 0.26 ± 0.05 V from that of the stack with no layer, for an unknown cause. So the zero of these shifts is unsure by about that much, and those from the blank were mostly more negative than the measured ones.", "threshold_shift_of_all_cells_V": {"mean": -0.665, "standard_error": 0.073, "cells": 128, "mean_from_the_stack_with_no_layer": -0.4}, "r2SCAN": {"vacuum_step_hafnia_less_silica_eV": -1.288, "slab_gap_eV": 4.095, "highest_filled_state_shares": {"O": 0.95, "Si": 0.0, "Hf": 0.01, "Gd": 0.04, "Ra": 0.0}, "lowest_empty_state_shares": {"O": 0.15, "Si": 0.0, "Hf": 0.6, "Gd": 0.21, "Ra": 0.03}, "threshold_shift_V": 0.262, "largest_force_left_eV_per_angstrom": 0.066, "dopants": {"Gd": {"effective_coordination_number": 5.18, "oxygen_bond_angstrom": 2.257, "share_of_its_oxygens_on_Si": 0.41, "share_of_its_oxygens_on_Hf": 0.67}, "Ra": {"effective_coordination_number": 6.91, "oxygen_bond_angstrom": 2.923, "share_of_its_oxygens_on_Si": 0.44, "share_of_its_oxygens_on_Hf": 0.75}}, "Si_O_Si_bridges": 40, "oxygens_on_one_Si": 16, "O_O_bonds": 0}, "structure_from_the_learned_potentials": {"cell_angstrom": [10.5, 10.5, 29.0], "elements": "O Si O Si O O O O O O Si O Si O O O O Si O Si O O O Si O O Si O O O O Si Si Si O O Si O Si O O O O O O O Si Si Si O Si O Si Si O Si O O O O Si O Si Si O O O O O O Si O O Hf O O O O O O O Hf O O Hf O O Hf Hf Hf Hf O O O O O Hf O O O O O Hf O Hf Hf Hf O Hf O Hf Hf O O O Hf O Hf Hf O O O O Hf O O O O O O Hf O O Hf O O Hf O O Hf Hf O O O O O O Gd Gd Gd O O O Ra O O Gd Gd O Gd O O Ra", "tags": "1000110001011011010110111001100111110001110011100010011110000100000001001121121222111222111222112121122121211221121121122122122221122211211222111111111111111111111", "positions_angstrom": [[1.269, 3.48, 9.952], [8.499, 0.38, 6.491], [6.005, 5.307, 8.083], [9.253, 5.872, 7.026], [6.314, 1.506, 12.467], [6.769, 3.799, 10.15], [2.183, 1.842, 8.272], [8.112, 10.235, 7.934], [0.698, 2.908, 6.352], [8.932, 5.321, 10.428], [9.8, 2.844, 7.199], [9.193, 2.848, 10.905], [0.049, 2.305, 10.093], [5.594, 0.103, 7.465], [0.559, 1.08, 11.003], [2.484, 2.742, 15.87], [1.512, 9.627, 7.94], [6.812, 8.395, 10.727], [10.091, 1.973, 8.535], [9.288, 6.798, 9.903], [5.7, 7.386, 11.319], [7.318, 10.379, 5.479], [6.533, 0.95, 9.848], [5.141, 7.04, 12.785], [6.36, 8.897, 9.272], [7.854, 5.862, 6.194], [1.434, 7.113, 6.177], [1.65, 8.536, 12.241], [2.658, 8.351, 9.916], [1.994, 0.681, 5.911], [9.397, 4.352, 7.565], [1.726, 7.487, 10.942], [1.289, 2.822, 14.708], [2.752, 2.808, 9.529], [2.435, 6.153, 11.374], [6.975, 9.69, 11.696], [5.011, 2.874, 6.276], [5.503, 6.865, 5.976], [4.252, 7.87, 5.984], [4.466, 10.373, 11.199], [8.287, 7.832, 15.511], [8.287, 7.78, 10.686], [9.069, 6.907, 8.29], [4.816, 9.271, 5.268], [0.259, 7.273, 10.323], [6.718, 9.839, 14.597], [8.117, 4.083, 11.06], [2.5, 8.381, 8.332], [2.096, 2.129, 6.667], [8.59, 2.023, 6.469], [6.807, 8.307, 15.054], [5.71, 4.23, 5.695], [5.738, 3.947, 8.96], [2.324, 7.964, 13.673], [1.988, 9.154, 14.717], [5.931, 0.452, 11.313], [1.707, 6.677, 14.349], [1.685, 7.072, 7.796], [0.053, 6.23, 6.058], [9.991, 10.393, 6.185], [1.025, 9.971, 6.41], [7.618, 4.277, 12.574], [6.66, 10.376, 8.647], [6.28, 5.552, 6.482], [3.852, 8.416, 7.451], [5.303, 1.534, 5.394], [3.381, 3.003, 6.242], [5.571, 2.79, 7.821], [1.128, 8.597, 5.582], [3.167, 2.228, 10.987], [5.718, 0.02, 5.842], [2.946, 6.941, 5.491], [6.192, 3.189, 17.55], [5.727, 1.143, 14.412], [6.414, 9.166, 21.912], [10.174, 6.264, 17.113], [1.124, 10.261, 20.04], [6.411, 3.919, 21.914], [4.681, 7.664, 19.108], [8.164, 3.593, 23.724], [8.163, 8.845, 23.725], [4.661, 5.034, 22.207], [2.936, 7.733, 17.265], [7.589, 1.977, 15.105], [2.66, 1.091, 19.538], [9.912, 9.167, 21.909], [1.17, 1.151, 23.672], [8.162, 10.282, 22.199], [9.635, 1.819, 19.66], [8.679, 3.056, 16.379], [8.237, 6.314, 16.859], [9.915, 1.193, 21.718], [4.664, 1.151, 23.671], [2.91, 3.92, 21.914], [3.435, 4.954, 17.665], [8.607, 4.452, 17.965], [4.664, 10.281, 22.2], [3.751, 2.506, 18.634], [1.161, 3.591, 23.732], [7.95, 2.736, 19.988], [1.177, 1.263, 14.173], [6.413, 6.444, 21.722], [2.912, 7.697, 23.304], [6.498, 6.048, 18.08], [2.912, 2.444, 23.299], [2.906, 8.631, 19.121], [9.913, 2.447, 23.3], [1.025, 7.751, 19.266], [4.651, 6.654, 17.204], [1.158, 8.844, 23.726], [1.162, 5.032, 22.206], [10.098, 9.172, 18.957], [8.668, 10.439, 19.874], [2.915, 1.197, 21.712], [1.332, 5.037, 20.093], [3.011, 4.213, 19.431], [4.658, 3.591, 23.728], [4.403, 3.374, 16.488], [6.366, 4.685, 14.136], [9.916, 3.916, 21.913], [8.156, 1.154, 23.669], [8.021, 5.507, 20.187], [1.169, 6.404, 23.676], [1.161, 10.283, 22.199], [1.143, 2.456, 19.508], [2.917, 6.447, 21.72], [2.911, 9.172, 21.917], [9.912, 6.443, 21.722], [8.164, 6.403, 23.677], [4.78, 1.274, 16.276], [6.83, 4.157, 19.2], [6.411, 1.194, 21.713], [4.664, 8.841, 23.725], [6.414, 7.695, 23.304], [10.368, 3.198, 15.404], [4.847, 4.736, 20.061], [9.913, 7.699, 23.301], [2.774, 10.307, 17.963], [5.154, 3.159, 14.492], [6.411, 2.446, 23.297], [8.164, 5.033, 22.204], [4.663, 6.4, 23.681], [5.81, 8.069, 16.321], [4.245, 10.235, 20.049], [6.384, 7.165, 13.879], [0.102, 9.453, 17.166], [3.927, 7.923, 13.329], [2.702, 0.437, 15.723], [10.072, 5.917, 19.341], [1.01, 7.68, 16.217], [4.894, 5.435, 12.829], [9.129, 1.659, 17.745], [8.612, 7.755, 18.743], [6.299, 0.488, 18.291], [4.05, 3.912, 9.428], [3.887, 0.585, 13.861], [3.088, 4.308, 12.065], [6.732, 7.39, 19.834], [1.729, 3.749, 13.497], [2.59, 0.405, 12.092], [7.862, 4.898, 15.474], [5.084, 5.28, 15.757], [9.148, 0.728, 13.065]]}, "structure_after_r2SCAN": {"cell_angstrom": [10.5, 10.5, 29.0], "elements": "O Si O Si O O O O O O Si O Si O O O O Si O Si O O O Si O O Si O O O O Si Si Si O O Si O Si O O O O O O O Si Si Si O Si O Si Si O Si O O O O Si O Si Si O O O O O O Si O O Hf O O O O O O O Hf O O Hf O O Hf Hf Hf Hf O O O O O Hf O O O O O Hf O Hf Hf Hf O Hf O Hf Hf O O O Hf O Hf Hf O O O O Hf O O O O O O Hf O O Hf O O Hf O O Hf Hf O O O O O O Gd Gd Gd O O O Ra O O Gd Gd O Gd O O Ra", "tags": "1000110001011011010110111001100111110001110011100010011110000100000001001121121222111222111222112121122121211221121121122122122221122211211222111111111111111111111", "positions_angstrom": [[1.279, 3.45, 9.978], [8.499, 0.38, 6.491], [6.005, 5.307, 8.083], [9.253, 5.872, 7.026], [6.325, 1.443, 12.492], [6.778, 3.793, 10.14], [2.183, 1.842, 8.272], [8.112, 10.235, 7.934], [0.698, 2.908, 6.352], [8.932, 5.293, 10.416], [9.8, 2.844, 7.199], [9.202, 2.815, 10.907], [0.057, 2.278, 10.095], [5.594, 0.103, 7.465], [0.569, 1.039, 10.976], [2.544, 2.62, 15.885], [1.512, 9.627, 7.94], [6.848, 8.363, 10.709], [10.091, 1.973, 8.535], [9.308, 6.766, 9.899], [5.794, 7.292, 11.307], [7.318, 10.379, 5.479], [6.527, 0.939, 9.854], [5.229, 6.925, 12.765], [6.377, 8.882, 9.262], [7.854, 5.862, 6.194], [1.434, 7.113, 6.177], [1.682, 8.416, 12.258], [2.654, 8.34, 9.915], [1.994, 0.681, 5.911], [9.397, 4.352, 7.565], [1.76, 7.419, 10.926], [1.326, 2.648, 14.74], [2.763, 2.784, 9.542], [2.505, 6.088, 11.306], [6.996, 9.654, 11.68], [5.011, 2.874, 6.276], [5.503, 6.865, 5.976], [4.252, 7.87, 5.984], [4.482, 10.322, 11.193], [8.258, 7.674, 15.61], [8.332, 7.773, 10.669], [9.069, 6.907, 8.29], [4.816, 9.271, 5.268], [0.292, 7.191, 10.321], [6.74, 9.686, 14.593], [8.128, 4.049, 11.052], [2.5, 8.381, 8.332], [2.096, 2.129, 6.667], [8.59, 2.023, 6.469], [6.802, 8.167, 15.095], [5.71, 4.23, 5.695], [5.738, 3.947, 8.96], [2.417, 7.823, 13.646], [2.093, 8.965, 14.738], [5.942, 0.41, 11.318], [1.851, 6.49, 14.286], [1.685, 7.072, 7.796], [0.053, 6.23, 6.058], [9.991, 10.393, 6.185], [1.025, 9.971, 6.41], [7.639, 4.226, 12.572], [6.66, 10.376, 8.647], [6.28, 5.552, 6.482], [3.852, 8.416, 7.451], [5.303, 1.534, 5.394], [3.381, 3.003, 6.242], [5.571, 2.79, 7.821], [1.128, 8.597, 5.582], [3.192, 2.172, 10.981], [5.718, 0.02, 5.842], [2.946, 6.941, 5.491], [6.282, 3.035, 17.554], [5.772, 0.997, 14.423], [6.551, 8.908, 21.93], [10.265, 5.996, 17.053], [1.318, 9.91, 20.082], [6.548, 3.661, 21.931], [4.748, 7.392, 19.164], [8.301, 3.335, 23.742], [8.301, 8.586, 23.743], [4.799, 4.775, 22.225], [3.032, 7.497, 17.31], [7.615, 1.836, 15.103], [2.779, 0.829, 19.575], [10.05, 8.909, 21.926], [1.307, 0.893, 23.69], [8.299, 10.024, 22.216], [9.702, 1.546, 19.65], [8.695, 2.862, 16.384], [8.334, 6.109, 16.866], [10.053, 0.934, 21.735], [4.801, 0.893, 23.689], [3.047, 3.662, 21.932], [3.576, 4.737, 17.726], [8.676, 4.254, 17.97], [4.801, 10.023, 22.217], [3.856, 2.264, 18.703], [1.298, 3.333, 23.75], [8.07, 2.533, 19.998], [1.242, 1.095, 14.198], [6.55, 6.185, 21.74], [3.049, 7.439, 23.321], [6.605, 5.874, 18.082], [3.049, 2.186, 23.317], [3.004, 8.393, 19.153], [10.05, 2.188, 23.318], [1.14, 7.461, 19.249], [4.746, 6.457, 17.248], [1.295, 8.586, 23.744], [1.3, 4.774, 22.224], [10.224, 8.886, 19.003], [8.8, 10.17, 19.892], [3.052, 0.939, 21.729], [1.476, 4.733, 20.13], [3.181, 3.977, 19.477], [4.796, 3.333, 23.745], [4.49, 3.205, 16.486], [6.408, 4.556, 14.151], [10.053, 3.658, 21.93], [8.293, 0.896, 23.687], [8.128, 5.283, 20.215], [1.306, 6.146, 23.693], [1.299, 10.025, 22.216], [1.193, 2.103, 19.504], [3.054, 6.189, 21.737], [3.048, 8.913, 21.935], [10.049, 6.185, 21.74], [8.302, 6.145, 23.695], [4.852, 1.142, 16.276], [6.958, 3.961, 19.202], [6.548, 0.936, 21.731], [4.801, 8.583, 23.743], [6.551, 7.437, 23.322], [10.384, 2.975, 15.421], [5.001, 4.498, 20.096], [10.05, 7.441, 23.319], [2.916, 10.074, 18.007], [5.212, 3.025, 14.508], [6.548, 2.188, 23.315], [8.302, 4.775, 22.222], [4.8, 6.142, 23.699], [5.755, 7.941, 16.321], [4.374, 9.984, 20.09], [6.436, 7.033, 13.898], [0.202, 9.237, 17.225], [4.008, 7.824, 13.263], [2.769, 0.27, 15.774], [10.195, 5.602, 19.315], [1.132, 7.441, 16.222], [4.958, 5.325, 12.834], [9.16, 1.474, 17.748], [8.761, 7.486, 18.737], [6.376, 0.373, 18.32], [4.055, 3.889, 9.424], [3.949, 0.442, 13.882], [3.094, 4.24, 12.116], [6.846, 7.224, 19.873], [1.707, 3.583, 13.511], [2.585, 0.324, 12.11], [7.907, 4.718, 15.485], [5.152, 5.124, 15.776], [9.159, 0.72, 13.05]]}, "run_times": ["melt and quench of 2 cells with the learned potential PET-MAD, 64 runs (163 atoms): 2,218 to 5,334 s each on 4 vCPUs (AMD EPYC, Intel Xeon).", "r²SCAN relaxation in VASP, 128 runs (163 atoms): 1,166 to 4,806 s each on 16 vCPUs (AMD EPYC, Intel Xeon).", "HSE06 single point in VASP, 4 runs (163 atoms): 1,309 to 2,585 s each on 16 vCPUs (AMD EPYC, Intel Xeon)."]}